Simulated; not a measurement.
{"formula": "V2Te3", "space_group": "C2/m", "property": "surface energy and band edges", "of": {"face": "(2 0 -1)", "termination": "Te, with Te at 0.60 Å and Te at 0.80 Å beneath it as cut"}, "method": {"name": "r²SCAN+rVV10 on a slab, with HSE06 for the band edges that are marked so", "program": "dft", "known_error": "Magnets with a gap are untested, and on ten faces of other crystals ionisation energies were on average 0.8 eV too low in r²SCAN and 0.4 eV off in HSE06, and up to 1.7 and 1.1 too low."}, "notes": ["Those differ slightly, which adds to the error of any difference between the runs, and can by itself fail a check.", "The slab was started in the crystal's magnetic order, and no other was tried at the face.", "Layers, chains or molecules can stay where the learned potential left them, with forces under the limit, so the outer atoms' moves are unsure.", "The moments are sizes, for each element's outermost atoms, however deep those lie. Each is within a sphere whose radius is about 0.4 of its atom's shortest bond, so a change in that bond at the face changes the value by that alone.", "The cut breaks no bond between nearest neighbours.", "The slab's atoms weren't shaken in DFT, so any distortion that orders the orbitals at the face may have been missed. In our tests with a U on six faces whose ions have a choice of orbitals, shaking lowered two surface energies, by 12 and 23%.", "The slab is bare and stoichiometric. A learned potential (PET-OMat) chose its cut and starting positions, from which r²SCAN+rVV10 relaxed it, with its middle held. A reconstruction may have been missed.", "The values leave out spin–orbit coupling.", "The remaining notes are on the crystal's structure and ground state.", "Without a U, the gap in r²SCAN+rVV10 of a compound with moments on an open d shell can be several times too narrow.", "r²SCAN+rVV10 can choose the wrong magnetic order, or give one to a crystal that really has none."], "values": {"surface_energy_J_per_m2": 0.16, "cleavage_energy_meV_per_A2": 20.5, "ionisation_energy_eV": 5.01, "electron_affinity_eV": 4.69, "ionisation_energy_hse06_eV": 5.13, "electron_affinity_hse06_eV": 4.85, "gap_at_face_eV": 0.32, "tensile_surface_stress_averaged_over_directions_N_per_m": 0.1, "outer_atoms_move_out_from_slab_middle_A": {"Te": 0.01}, "moment_within_spheres_of_topmost_atoms_μB": {"V": 1.66}, "their_moment_within_spheres_in_the_crystal_μB": {"V": 1.64}}, "structure": {"cell": {"a": 14.426, "b": 3.519, "c": 12.244, "beta": 123.84}, "sites": [["V", "4i", 0.0769, 0, 0.1306], ["V", "4i", 0.2657, 0, 0.602], ["Te", "4i", 0.0756, 0, 0.3548], ["Te", "4i", 0.3029, 0, 0.2911], ["Te", "4i", 0.3973, 0, 0.0261]], "relaxed_in": "r²SCAN+rVV10", "starting_structure": "a calculated one from the Open Quantum Materials Database", "slab": {"atoms": 30, "thickness_A": 21.6, "surface_cell": {"a": 3.52, "b": 10.33, "gamma": 99.8}}}, "ground_state": {"method": "r²SCAN+rVV10", "program": "dft", "energy_above_hull_meV_per_atom": 145, "magnetic_order": "antiferromagnetic"}, "notes_on_the_results": {"notes": ["The remaining notes are on the crystal's structure and ground state.", "Another structure of this formula, one built by analogy in space group P-1, lies 140 meV per atom below the crystal."]}, "run_times": {"this_property": ["The learned potential PET-OMat, first guess at the structure, which DFT may not use (10 atoms): 12 s on 4 vCPUs (AMD EPYC).", "The learned potential PET-OMat, screening and relaxations of candidate slabs (at most 96 atoms, 14 faces): 3.9 min on 16 vCPUs (Intel Xeon).", "r²SCAN+rVV10 relaxation in a fixed cell, 2 runs (21 k-points, spin-polarised, cell with vacuum): 45 s (20 atoms, 4 steps) and 68 s (30 atoms, 2 steps) on 16 vCPUs (AMD EPYC).", "r²SCAN+rVV10 single point, 4 runs (spin-polarised): from 17 s (10 atoms, 120 k-points) to 64 s (30 atoms, 24 k-points, cell with vacuum) on 16 vCPUs (AMD EPYC), summing to 2.3 min.", "r²SCAN+rVV10 single point with band energies, 2 runs (spin-polarised): 10 s (10 atoms, 108 k-points, bands at 1 k-point) and 2.3 min (30 atoms, 24 k-points, bands at 25 k-points, cell with vacuum) on 16 vCPUs (AMD EPYC).", "r²SCAN+rVV10 single point with band energies (10 atoms, 36 k-points, bands at 1 k-point, spin-polarised): 18 s on 4 vCPUs (AMD EPYC).", "HSE06 single point with band energies (10 atoms, 36 k-points, bands at 9 k-points, spin-polarised): 1.7 min on 16 vCPUs (AMD EPYC).", "PBEsol+U single point, 4 runs (10 atoms, 16 k-points, spin-polarised): 10 to 16 s each on 4 vCPUs (AMD EPYC), summing to 54 s.", "PBEsol+U search for the lowest filling of the orbitals (10 atoms, 16 k-points, spin-polarised, light settings): 2.5 min on 4 vCPUs (AMD EPYC).", "PBEsol+U single point (10 atoms, 16 k-points, spin-polarised): 2.4 min on 4 vCPUs (AMD EPYC).", "HSE06 single point (10 atoms, 36 k-points, spin-polarised): 5.2 min on 16 vCPUs (AMD EPYC).", "HSE06 single point (20 atoms, 10 k-points, spin-polarised, cell with vacuum): 2.5 min on 16 vCPUs (AMD EPYC).", "Together these used 5.7 vCPU-hours."]}}